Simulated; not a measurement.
{"material": "amorphous Ti₄₉Zr₃₇Hf₁₄ oxide", "family": "amorphous high-κ oxides", "design": {"base": "Ti", "second": "Hf", "second_percent": 14, "third": "Zr", "third_percent": 37, "fourth": null, "fourth_percent": 0, "nitrogen": 0}, "nominal_atomic_percent": {"Hf": 4.67, "O": 66.67, "Ti": 16.33, "Zr": 12.33}, "method": "The learned potential PET-MAD-S 1.6 cooled 6 melts of about 100 atoms (starting temperature 3600 to 4100 K) at 80 to 91 K/ps, with its pressure corrected to DFT's, to 45% of their starting temperature, and then to 300 K in a few ps. r²SCAN+rVV10 then relaxed each glass's atoms and volume at 0 K. Springs kept the hot anions from pairing. So fast a quench leaves more disorder than a real glass has, and the composition may really crystallise or unmix. VASP then calculated the cells in r²SCAN+rVV10 at one k-point, without spin. A cell counts as relaxed if no force is over 0.15 eV/Å. A learned potential proposes how the ions follow a strain or a field, and directions in which it slides are pinned. That can leave one cell's modulus a fifth too high. The moduli are Voigt's averages, an upper bound. Neighbours are counted within 1.32 times the cation's usual distance to its three nearest anions, and their means are over the cations. The mean bond length averages each kind of bond's median. The formation energy is from the elements' crystals and molecules, whose runs had their own cutoff and k-meshes, with no correction. The electrons' responses are plain r²SCAN's. The spectrum is of independent electrons on a finer mesh, with the empty bands raised by HSE06's shift. Tauc's line is fitted where α is 30,000 to 200,000 per cm, and no gap is given where it ends well below the cells' lowest transitions. The index is at 633 nm, from ε∞ in a finite field, with that spectrum's dispersion.", "check_against_measurements": {"summary": "Against measurements on dense films and bulk glasses of oxides and oxynitrides, this method's mean error, and its root-mean-square error in a change, were: density 1% low and 5% (45 cases); Young's modulus 18% low and 21% (29 cases); index 1% high and 3% (34 cases); dielectric constant κ 3% low and 37% (76 cases); Tauc gap 13% low and 23% (31 cases, and 1 with no value). Over amorphous materials of all sorts, they were 1% high and 2% for 50 bond lengths, and 1% high and 13% for 53 coordination numbers. No formation energy or thermal conductivity was compared.", "properties": {"density": {"bar": "met", "least_change_taken_as_resolved": "12%"}, "Young's modulus": {"bar": "missed, with an error in a change of 21% (23% among films), against a bar of 11% and 64% for predicting no change", "least_change_taken_as_resolved": "26%"}, "refractive index": {"bar": "missed, with an error in a change of 4.1% among films, against a bar of 3.5% and 19% for predicting no change", "least_change_taken_as_resolved": "7%"}, "dielectric constant κ": {"bar": "missed, with an error in a change of 37% (45% among films), against a bar of 15% and 90% for predicting no change", "least_change_taken_as_resolved": "57%"}, "Tauc gap": {"bar": "missed, with an error in a change of 23%, against a bar of 9% and 39% for predicting no change", "least_change_taken_as_resolved": "26%"}, "mean bond length": {"bar": "missed, with an error in a change of 2.7% among films, against a bar of 2% and 22% for predicting no change", "least_change_taken_as_resolved": "4%"}, "mean coordination number": {"bar": "missed, with an error in a change of 13% (15% among films), against a bar of 10% and 69% for predicting no change", "least_change_taken_as_resolved": "17%"}}}, "known_limit": "In the comparison with measurements, five of nine films with much La or Zr had a calculated κ of 1.6 to 1.8 times the measured one, though two of LaLuO₃ had a third too little. So a rise in κ that comes from adding either may not be real.", "density_g_per_cm3": {"mean": 5.453, "standard_error": 0.046, "cells": 6}, "youngs_modulus_gpa": {"mean": 132.759, "standard_error": 7.121, "cells": 6}, "refractive_index": {"mean": 2.314, "standard_error": 0.012, "cells": 4}, "static_dielectric_constant": {"mean": 26.668, "standard_error": 1.523, "cells": 4}, "tauc_gap_ev": {"mean": 4.195, "standard_error": 0.029, "cells": 4}, "mean_coordination": {"mean": 6.2, "standard_error": 0.046, "cells": 6}, "mean_bond_length_angstrom": {"mean": 2.05, "standard_error": 0.004, "cells": 6}, "formation_energy_ev_per_atom": {"mean": -3.496, "standard_error": 0.005, "cells": 6}, "reuss_lower_bound_on_youngs_modulus_gpa": 110.452, "neighbours": {"Hf": {"O": {"number": 6.607, "median_distance_angstrom": 2.111}}, "O": {"Hf": {"number": 0.462, "median_distance_angstrom": 2.111}, "Ti": {"number": 1.37, "median_distance_angstrom": 1.939}, "Zr": {"number": 1.268, "median_distance_angstrom": 2.149}}, "Ti": {"O": {"number": 5.592, "median_distance_angstrom": 1.939}}, "Zr": {"O": {"number": 6.851, "median_distance_angstrom": 2.149}}}, "spectrum": {"note": "Near and below the gap it includes the defect states that so fast a quench leaves.", "photon_energy_ev": [3.2, 3.7, 4.2, 4.7, 5.2, 5.7, 6.2, 6.7, 7.2], "epsilon_2": [0.0, 0.0, 0.06, 0.851, 2.824, 4.434, 5.043, 5.286, 5.691]}, "notes_on_the_results": {"remarks": ["HSE06's highest filled and lowest empty levels at Γ, which may be a defect's, lie 3.95, 4.03, 4.04, 4.29 eV apart in the cells. It puts the six levels on each side of the gap 1.19 eV further apart, on average, than r²SCAN does.", "Tauc's line is fitted to the cells' mean r²SCAN spectrum of independent electrons, raised by that much, where α is 30,000 to 200,000 cm⁻¹. α first reaches 10,000 cm⁻¹ at 4.30 eV and 100,000 cm⁻¹ at 4.80 eV.", "The cells' own indices are 2.315, 2.341, 2.283, 2.315, and those cells' mean density is 5.483 g/cm³."]}, "run_times": ["melt and quench on the learned potential PET-MAD-S 1.6 (with VASP's single points, to correct its pressure), 6 runs (99 to 102 atoms): 6,133 to 7,364 s each on 4 vCPUs (AMD EPYC, Intel Xeon).", "r²SCAN+rVV10 relaxation in VASP, 6 runs (99 to 102 atoms): 441 to 1,851 s each on 16 vCPUs (AMD EPYC).", "r²SCAN response to a field in VASP, 4 runs (99 to 102 atoms): 1,645 to 2,936 s each on 16 vCPUs (AMD EPYC).", "r²SCAN+rVV10 force constants in VASP, 4 runs (99 to 102 atoms): 589 to 984 s each on 16 vCPUs (AMD EPYC, Intel Xeon).", "r²SCAN+rVV10 elastic constants in VASP, 6 runs (99 to 102 atoms): 1,092 to 1,875 s each on 16 vCPUs (AMD EPYC).", "HSE06 levels in VASP, 4 runs (99 to 102 atoms): 344 to 406 s each on 16 vCPUs (AMD EPYC).", "r²SCAN optical spectrum in VASP, 4 runs (99 to 102 atoms): 847 to 1,215 s each on 16 vCPUs (AMD EPYC)."]}